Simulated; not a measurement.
{"material": "amorphous SiO₂/largely crystalline HfO₂ with an oxide layer of 50% Nd and 50% W", "family": "dipole layers between amorphous silica and largely crystalline hafnia", "design": {"dopant": "W", "codopant": "Nd", "share": 50}, "added_cations_1e14_per_cm2": {"Nd": 3.63, "W": 3.63}, "method": "Learned potentials made this structure. NEP89 quenched the two films, and PET-MAD relaxed them, and then, with every mass set to 25 u, melted the middle of the stack at 5000 K, held it at 3200 K for 4.5 ps, cooled it to 1400 K in 9 ps and then to 100 K, and relaxed it. r²SCAN in our DFT code at 500 eV (PAW, Γ point, dipole correction) then relaxed it for up to 12 steps, towards 0.12 eV/Å. Atoms tagged 0 stayed where the potentials put them, and those tagged 2 moved as one body. The undoped stacks' and crystalline oxides' values were calculated beforehand in our DFT code, with the same PAW files. A threshold shift is the vacuum step of a blank, which is the same stack with a layer of HfO₂, less this stack's. The learned potential is poor for open 4f shells, so it melted La in place of Nd, and only the DFT relaxation tells the two apart. There Nd is trivalent, with its 4f electrons held in the core, so their levels are left out of the gap.", "check_against_measurements": "This method missed its check: for six elements, differences between mean shifts were 0.32 V off, where 0.25 was allowed and predicting no change gives 0.44. That supports a large change's direction, and not its size. The other quantities are unchecked. No measured shift was compared for Nd. No measured shift was compared for W.", "limits": "There is no silicon channel, gate metal or fixed charge, and the layer was put at the interface by hand. The potentials have no explicit long-range electrostatics. PET-MAD's energies favour large dipoles more than r²SCAN's do, so it probably exaggerates differences between layers. The slab's free faces can set its gap. The melt's height is fixed by an assumed volume for each oxide, which the added thickness mostly repeats.", "note": "This is one small glass. Its step scatters from glass to glass by 0.6 to 1.2 V, depending on the layer, so only the mean of many is a prediction. A state's shares are as our DFT code divides it among the atoms, and another division would give other shares.", "caution": "Some of these results are doubtful; see the notes after them.", "zero_of_the_shifts": "The blank only adds HfO₂ to HfO₂, which should shift nothing, yet its vacuum step lies 0.26 ± 0.05 V from that of the stack with no layer, for an unknown cause. So the zero of these shifts is unsure by about that much, and those from the blank were mostly more negative than the measured ones.", "threshold_shift_of_all_cells_V": {"mean": -0.322, "standard_error": 0.081, "cells": 128, "mean_from_the_stack_with_no_layer": -0.058}, "r2SCAN": {"vacuum_step_hafnia_less_silica_eV": -1.309, "slab_gap_eV": 3.469, "highest_filled_state_shares": {"Si": 0.0, "O": 0.95, "Hf": 0.04, "W": 0.01, "Nd": 0.01}, "lowest_empty_state_shares": {"Si": 0.0, "O": 0.38, "Hf": 0.07, "W": 0.53, "Nd": 0.02}, "threshold_shift_V": -0.296, "largest_force_left_eV_per_angstrom": 0.102, "dopants": {"Nd": {"effective_coordination_number": 6.27, "oxygen_bond_angstrom": 2.452, "share_of_its_oxygens_on_Si": 0.21, "share_of_its_oxygens_on_Hf": 0.46}, "W": {"effective_coordination_number": 4.47, "oxygen_bond_angstrom": 1.841, "share_of_its_oxygens_on_Si": 0.15, "share_of_its_oxygens_on_Hf": 0.35}}, "Si_O_Si_bridges": 44, "oxygens_on_one_Si": 8, "O_O_bonds": 0}, "structure_from_the_learned_potentials": {"cell_angstrom": [10.5, 10.5, 30.0], "elements": "Si Si O O Si O O Si O Si Si Si O O O O Si Si O O O O Si O O O O O Si O Si O O O O O Si O Si O Si O O O O O O O O O Si O Si Si Si Si O Si O O O O O Si Si O O O O O O Si O Hf O Hf O O O O O O O O O Hf O Hf Hf O O O O O O Hf Hf O Hf Hf O O O O O O Hf Hf O Hf Hf Hf O O Hf O Hf O O Hf O Hf O O Hf Hf O Hf O O O O O O Hf O O O O Hf O Hf O O O W W O W O Nd O O O O O O Nd O O O O Nd O O O O O W Nd", "tags": "01100001000110100010110101011010010101101011100000010111000111101101010122212111112121121221121211112112222111212221222222221211222111221122111111111111111111111111111111", "positions_angstrom": [[4.136, 7.156, 6.322], [5.912, 10.094, 13.279], [4.157, 2.537, 15.69], [8.192, 3.64, 8.641], [0.783, 10.255, 5.974], [3.46, 0.611, 9.006], [5.888, 6.121, 8.541], [4.208, 6.359, 11.692], [10.328, 5.417, 7.919], [1.398, 2.364, 6.468], [1.23, 7.497, 5.893], [5.227, 7.392, 14.224], [10.23, 8.961, 13.906], [1.045, 3.868, 6.044], [4.565, 2.42, 10.479], [9.166, 0.664, 8.839], [3.33, 0.616, 7.399], [4.938, 7.411, 8.938], [4.953, 6.23, 13.123], [4.761, 0.127, 6.86], [2.192, 3.345, 17.296], [8.863, 0.652, 18.964], [5.347, 4.935, 7.519], [4.166, 2.251, 13.133], [4.253, 4.158, 8.428], [5.946, 7.112, 17.518], [7.31, 9.97, 7.075], [1.493, 6.508, 9.725], [2.369, 0.094, 10.184], [4.71, 5.647, 6.203], [8.317, 3.894, 10.197], [0.608, 2.029, 7.849], [0.932, 1.259, 5.339], [0.977, 0.917, 10.119], [3.703, 7.352, 7.881], [4.222, 4.913, 10.998], [5.804, 9.42, 7.144], [6.639, 3.912, 10.448], [9.307, 6.809, 11.228], [8.168, 1.87, 6.694], [10.321, 1.696, 9.303], [9.794, 10.191, 6.571], [5.314, 0.419, 14.615], [5.684, 0.492, 11.961], [2.734, 6.954, 12.068], [0.265, 6.257, 5.45], [1.03, 7.616, 7.523], [5.348, 8.243, 6.076], [2.071, 10.156, 6.993], [5.714, 8.797, 8.647], [7.937, 3.423, 7.067], [9.582, 2.764, 10.359], [8.584, 0.428, 7.318], [4.393, 1.463, 11.745], [5.002, 3.89, 10.022], [1.646, 7.514, 10.986], [6.418, 3.913, 6.89], [10.377, 4.962, 6.357], [2.784, 7.264, 5.466], [4.697, 7.389, 10.529], [1.991, 9.001, 10.388], [8.901, 5.22, 10.949], [4.654, 2.121, 19.251], [0.256, 6.779, 8.688], [3.959, 1.434, 14.54], [6.723, 7.352, 14.85], [2.973, 2.084, 6.77], [9.515, 7.327, 9.623], [0.846, 8.879, 5.123], [0.277, 7.271, 11.822], [8.918, 4.305, 6.112], [3.468, 3.771, 16.43], [3.645, 0.35, 24.813], [10.265, 7.348, 23.349], [6.131, 2.098, 23.049], [3.496, 5.771, 20.855], [6.129, 5.597, 23.056], [4.894, 7.383, 21.226], [7.707, 7.42, 21.094], [3.079, 8.063, 18.69], [1.768, 6.418, 17.376], [8.174, 4.411, 14.763], [0.88, 9.096, 23.057], [10.034, 5.743, 18.944], [0.878, 5.598, 23.062], [8.911, 5.731, 20.706], [7.905, 8.499, 18.85], [2.352, 2.099, 24.441], [6.126, 0.634, 19.834], [8.894, 3.847, 24.818], [8.854, 2.103, 22.854], [7.135, 2.517, 20.019], [10.153, 0.332, 21.239], [3.607, 2.105, 22.857], [1.108, 0.853, 17.47], [10.265, 3.848, 23.346], [3.23, 1.949, 20.645], [1.58, 2.697, 20.002], [0.831, 3.951, 18.585], [9.062, 1.939, 20.711], [6.13, 9.097, 23.054], [6.623, 0.868, 17.787], [9.524, 2.953, 18.792], [3.606, 9.096, 22.86], [3.643, 3.847, 24.816], [8.852, 5.597, 22.861], [2.351, 5.596, 24.446], [3.633, 9.022, 20.627], [7.578, 0.109, 21.037], [8.997, 9.153, 20.477], [2.351, 9.096, 24.444], [1.115, 7.153, 19.298], [8.894, 0.35, 24.808], [8.892, 7.348, 24.819], [7.6, 9.096, 24.442], [2.315, 7.478, 20.994], [10.268, 0.348, 23.341], [6.452, 3.846, 24.867], [3.602, 5.597, 22.859], [7.602, 2.099, 24.438], [3.642, 7.347, 24.814], [5.018, 0.348, 23.343], [6.455, 0.35, 24.867], [1.202, 3.846, 24.873], [3.879, 6.429, 17.314], [7.6, 5.596, 24.444], [4.521, 3.898, 21.076], [5.728, 3.914, 19.171], [1.205, 0.349, 24.867], [1.202, 7.35, 24.877], [6.452, 7.348, 24.87], [0.483, 9.009, 19.003], [4.661, 0.37, 21.263], [10.26, 4.301, 16.518], [5.014, 3.847, 23.342], [8.854, 9.094, 22.859], [5.37, 9.246, 19.39], [8.936, 1.684, 16.249], [0.88, 2.1, 23.054], [5.015, 7.346, 23.343], [1.994, 5.219, 19.729], [6.352, 7.384, 19.632], [10.18, 7.349, 21.035], [9.727, 3.877, 21.222], [2.588, 0.076, 19.816], [8.202, 1.953, 17.793], [2.028, 9.917, 17.89], [8.381, 7.402, 12.416], [8.594, 8.322, 14.262], [7.174, 3.53, 17.577], [1.374, 6.896, 15.084], [8.295, 9.306, 15.75], [4.192, 7.526, 15.518], [7.252, 5.395, 19.509], [10.288, 2.396, 14.067], [3.675, 10.253, 17.295], [4.625, 4.4, 17.435], [5.992, 9.37, 16.734], [2.567, 0.684, 14.609], [1.449, 8.978, 16.406], [3.177, 5.163, 15.641], [4.73, 5.854, 19.28], [0.413, 0.409, 15.178], [0.394, 5.12, 13.869], [5.016, 8.741, 13.328], [9.336, 6.91, 15.263], [7.444, 9.682, 13.412], [3.114, 0.503, 11.543], [9.889, 3.974, 14.771], [7.965, 5.803, 16.839]]}, "structure_after_r2SCAN": {"cell_angstrom": [10.5, 10.5, 30.0], "elements": "Si Si O O Si O O Si O Si Si Si O O O O Si Si O O O O Si O O O O O Si O Si O O O O O Si O Si O Si O O O O O O O O O Si O Si Si Si Si O Si O O O O O Si Si O O O O O O Si O Hf O Hf O O O O O O O O O Hf O Hf Hf O O O O O O Hf Hf O Hf Hf O O O O O O Hf Hf O Hf Hf Hf O O Hf O Hf O O Hf O Hf O O Hf Hf O Hf O O O O O O Hf O O O O Hf O Hf O O O W W O W O Nd O O O O O O Nd O O O O Nd O O O O O W Nd", "tags": "01100001000110100010110101011010010101101011100000010111000111101101010122212111112121121221121211112112222111212221222222221211222111221122111111111111111111111111111111", "positions_angstrom": [[4.136, 7.156, 6.322], [6.106, 10.16, 13.048], [4.434, 2.639, 15.459], [8.192, 3.64, 8.641], [0.783, 10.255, 5.974], [3.46, 0.611, 9.006], [5.888, 6.121, 8.541], [4.233, 6.337, 11.672], [10.328, 5.417, 7.919], [1.398, 2.364, 6.468], [1.23, 7.497, 5.893], [5.441, 7.493, 14.026], [10.396, 9.169, 13.64], [1.045, 3.868, 6.044], [4.606, 2.406, 10.321], [9.166, 0.664, 8.839], [3.33, 0.616, 7.399], [4.938, 7.411, 8.938], [5.098, 6.264, 13.029], [4.761, 0.127, 6.86], [2.392, 3.48, 16.933], [9.153, 0.79, 18.594], [5.347, 4.935, 7.519], [4.368, 2.299, 12.953], [4.253, 4.158, 8.428], [6.215, 7.176, 17.209], [7.31, 9.97, 7.075], [1.506, 6.5, 9.713], [2.385, 0.088, 10.183], [4.71, 5.647, 6.203], [8.328, 3.901, 10.193], [0.608, 2.029, 7.849], [0.932, 1.259, 5.339], [0.984, 0.899, 10.121], [3.703, 7.352, 7.881], [4.218, 4.891, 10.991], [5.804, 9.42, 7.144], [6.653, 3.942, 10.453], [9.336, 6.823, 11.182], [8.168, 1.87, 6.694], [10.328, 1.69, 9.306], [9.794, 10.191, 6.571], [5.5, 0.44, 14.406], [5.805, 0.516, 11.724], [2.76, 6.936, 12.084], [0.265, 6.257, 5.45], [1.03, 7.616, 7.523], [5.348, 8.243, 6.076], [2.071, 10.156, 6.993], [5.714, 8.797, 8.647], [7.937, 3.423, 7.067], [9.587, 2.767, 10.356], [8.584, 0.428, 7.318], [4.49, 1.46, 11.592], [5.024, 3.903, 9.997], [1.68, 7.5, 10.976], [6.418, 3.913, 6.89], [10.377, 4.962, 6.357], [2.784, 7.264, 5.466], [4.67, 7.383, 10.511], [2.023, 8.993, 10.402], [8.926, 5.236, 10.919], [4.91, 2.231, 18.893], [0.256, 6.779, 8.688], [4.171, 1.495, 14.364], [6.935, 7.474, 14.657], [2.973, 2.084, 6.77], [9.522, 7.352, 9.594], [0.846, 8.879, 5.123], [0.306, 7.259, 11.788], [8.918, 4.305, 6.112], [3.7, 3.894, 16.116], [3.906, 0.483, 24.45], [10.526, 7.48, 22.986], [6.392, 2.231, 22.686], [3.72, 5.898, 20.508], [6.39, 5.73, 22.694], [5.149, 7.521, 20.868], [7.988, 7.56, 20.709], [3.272, 8.188, 18.345], [1.979, 6.486, 17.083], [8.401, 4.536, 14.418], [1.141, 9.229, 22.694], [10.24, 5.896, 18.581], [1.138, 5.731, 22.7], [9.158, 5.853, 20.344], [8.067, 8.733, 18.492], [2.613, 2.231, 24.078], [6.382, 0.737, 19.476], [9.154, 3.979, 24.455], [9.115, 2.236, 22.491], [7.39, 2.625, 19.634], [10.416, 0.469, 20.874], [3.868, 2.238, 22.494], [1.327, 0.961, 17.138], [10.526, 3.981, 22.983], [3.485, 2.062, 20.276], [1.858, 2.825, 19.619], [1.054, 4.102, 18.236], [9.323, 2.072, 20.344], [6.391, 9.23, 22.691], [6.891, 0.972, 17.435], [9.757, 3.1, 18.437], [3.866, 9.229, 22.498], [3.904, 3.98, 24.453], [9.112, 5.73, 22.498], [2.612, 5.729, 24.083], [3.877, 9.149, 20.274], [7.847, 0.248, 20.67], [9.268, 9.307, 20.078], [2.612, 9.229, 24.082], [1.326, 7.286, 18.99], [9.155, 0.483, 24.445], [9.153, 7.48, 24.456], [7.861, 9.229, 24.079], [2.568, 7.612, 20.658], [10.529, 0.481, 22.978], [6.713, 3.979, 24.504], [3.863, 5.73, 22.496], [7.863, 2.231, 24.075], [3.903, 7.48, 24.451], [5.279, 0.481, 22.98], [6.716, 0.482, 24.504], [1.463, 3.979, 24.51], [4.1, 6.546, 17.022], [7.861, 5.729, 24.081], [4.772, 4.023, 20.714], [5.968, 4.035, 18.835], [1.466, 0.482, 24.504], [1.463, 7.482, 24.514], [6.713, 7.481, 24.507], [0.676, 9.132, 18.677], [4.919, 0.486, 20.9], [10.46, 4.438, 16.211], [5.275, 3.98, 22.979], [9.115, 9.227, 22.496], [5.575, 9.364, 18.997], [9.199, 1.817, 15.901], [1.141, 2.232, 22.691], [5.276, 7.478, 22.98], [2.187, 5.351, 19.431], [6.604, 7.506, 19.296], [10.442, 7.462, 20.692], [10.0, 4.011, 20.857], [2.822, 0.185, 19.458], [8.44, 2.073, 17.442], [2.261, 10.023, 17.54], [8.409, 7.48, 12.317], [8.801, 8.484, 14.056], [7.413, 3.654, 17.213], [1.563, 6.952, 14.861], [8.462, 9.458, 15.534], [4.411, 7.694, 15.303], [7.484, 5.512, 19.177], [10.551, 2.481, 13.782], [3.902, 10.354, 16.943], [4.838, 4.52, 17.137], [6.224, 9.435, 16.498], [2.756, 0.8, 14.439], [1.636, 9.068, 16.082], [3.417, 5.296, 15.329], [4.95, 5.988, 18.952], [0.617, 0.526, 14.924], [0.633, 5.207, 13.606], [5.252, 8.783, 13.062], [9.588, 7.074, 15.038], [7.653, 9.821, 13.176], [3.185, 0.514, 11.505], [10.114, 4.057, 14.474], [8.142, 5.878, 16.456]]}, "notes_on_the_results": {"known_limit": "Where our DFT code holds a lanthanide's 4f shell in the core, it uses pslibrary's PAW files with an added f projector. That projector was set by agreement with VASP, so a repeat in VASP isn't wholly independent. "}, "run_times": ["melt and quench of 2 cells with the learned potential PET-MAD, 64 runs (170 atoms): 2,180 to 5,684 s each on 4 vCPUs (AMD EPYC, Intel Xeon).", "r²SCAN relaxation in our DFT code, 128 runs (170 atoms): 143 to 1,262 s each on 16 vCPUs (AMD EPYC, Intel Xeon).", "HSE06 single point in our DFT code, 4 runs (170 atoms): 430 to 771 s each on 16 vCPUs (AMD EPYC, Intel Xeon)."]}